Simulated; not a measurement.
{"formula": "Sc7NCl12", "space_group": "R-3", "property": "magnetic ground state among collinear orders", "method": {"name": "r²SCAN", "program": "dft", "known_error": "On oxides and halides that come out as metals without a U in our tests, it told rightly whether a magnet has a net moment or is an antiferromagnet in 25 of 44, and gave moments to 32 of 38 that have no magnetic order. Its competing phases and elements may have used one too. Put on one zero, their energies agreed within 0.13 meV per atom in nine of ten, but about one magnetic run in fifty ended in another state."}, "notes": ["The moments are spins alone, and a site's is that within a sphere whose radius is about 0.4 of its atom's shortest bond.", "A label such as Sc1 counts that element's sites, in the structure's order.", "The polarisation is averaged over about 0.1 eV.", "Without a U, r²SCAN can turn an insulating oxide or halide with moments into a metal.", "r²SCAN can give a metal moments that are too large, or that the real one lacks, and can choose the wrong order."], "caution": "Some of these results are doubtful; see the notes after them.", "structure": {"cell": {"a": 12.966, "c": 8.782}, "sites": [["Sc", "3a", 0, 0, 0], ["Sc", "18f", 0.0432, 0.1581, 0.3574], ["N", "3b", 0, 0, 0.5], ["Cl", "18f", 0.0242, 0.5859, 0.1625], ["Cl", "18f", 0.0499, 0.1786, 0.8313]], "relaxed_in": "r²SCAN", "starting_structure": "a calculated one from the Materials Project"}, "values": {"magnetic_order": "ferrimagnetic", "kind_of_order_is_decided_in_this_method": true, "net_moment_μB_per_formula_unit": 0.01, "magnetisation_T": 0.0, "site_moments_μB": {"Sc1": 0.3, "Sc2": -0.04}, "spin_polarisation_at_fermi_level_percent": 68, "whole_band_gap_of_the_insulating_spin_eV": 0.32, "list_of_orders": [{"order": "parallel spins on Sc1", "energy_meV_per_magnetic_atom": 0}, {"order": "no moments", "energy_meV_per_magnetic_atom": 22}]}, "ground_state": {"method": "r²SCAN", "program": "dft", "energy_above_hull_meV_per_atom": 0}, "notes_on_the_results": {"notes": ["By their coarse meshes of k-points, the list's energies can be several meV off.", "The sites' moments are largely cancelled by an opposed spin that is spread over the other atoms and between them.", "This is the lowest state found from six collinear starts. The list's distances and energies, per magnetic atom, are from rougher runs with fewer k-points, on the structure relaxed from parallel spins. With the two compared states relaxed and with the full k-points, the best other state whose large spins aren't parallel lies 18.9 meV per magnetic atom higher. The atoms that count as magnetic here are 1/7 of the Sc.", "It is a half-metal, with its gap in the spin of the negative moments. The polarisation's average reaches an edge of that gap, so the polarisation isn't a half-metal's 100% in the other spin, and the crystal may only be near one."]}}